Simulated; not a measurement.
{"formula": "Sc2SeBr2", "space_group": "R-3m", "property": "relaxed structure and formation energy", "method": {"name": "r²SCAN+rVV10", "program": "dft", "known_error": "On layered crystals in our tests, it missed measured formation enthalpies by 0.08 eV per atom and volumes by 1.9% on average. Its competing phases and elements may have used any of our builds. Put on one zero, their energies agreed within 0.13 meV per atom in nine of ten, but about one magnetic run in fifty ended in another state."}, "notes": ["A learned potential took the relaxation's first steps, and DFT finished it. No distortion of lower symmetry was looked for, except any that an order of spins or orbitals brings, so the crystal may be unstable against one.", "The hull is built from a list of measured and predicted phases of these elements, in the same method. Most of those were relaxed by a learned potential and then loosely by DFT, which in a few left the potential's cell as it was.", "In our tests the cohesive energies of 22 transition metals missed by 0.4 eV per atom on average, and a compound carries its elements' errors in proportion.", "The states at the Fermi level are averaged over about 0.1 eV.", "The formation energy is relative to hcp Sc (ferromagnetic in r²SCAN+rVV10, unlike the real metal; the moments lower that metal by about 40 meV per Sc atom), trigonal Se and solid Br₂.", "Our list of phases has no other structure of this formula, so none was compared."], "values": {"formation_energy_eV_per_atom": -1.835, "energy_above_hull_meV_per_atom": 0, "cohesive_energy_eV_per_atom": 4.65, "band_gap_eV": 0.0, "states_at_fermi_level_per_eV_per_atom": 0.47, "unenhanced_sommerfeld_coefficient_mJ_per_K2_per_mol_of_atoms": 1.1, "density_g_per_cm3": 4.54, "volume_Å3_per_atom": 24.05, "magnetic_order": "none", "dimensions_of_bonding": 2, "is_polar": false, "nearest_neighbours_Å": {"Sc–Se": 2.65, "Sc–Br": 2.78}, "neighbours": {"Sc": "3 Se at 2.65 Å and 3 Br at 2.78 Å [ScSe₃Br₃ octahedron]", "Se": "6 Sc at 2.65 Å", "Br": "3 Sc at 2.78 Å"}, "shortest_distances_of_other_pairs_Å": {"Sc–Sc": 3.64}, "lowest_mixture_of_other_formulas": [{"formula": "ScBr2", "space_group": "R3m", "share_of_atoms": 0.6, "formation_energy_eV_per_atom": -1.782, "structure_is_from": "Alexandria"}, {"formula": "ScSe", "space_group": "P6_3/mmc", "share_of_atoms": 0.4, "formation_energy_eV_per_atom": -1.866, "structure_is_by_analogy": true}], "energy_above_that_mixture_meV_per_atom": -19}, "structure": {"cell": {"a": 3.84, "c": 28.24}, "sites": [["Sc", "6c", 0, 0, 0.3844], ["Se", "3a", 0, 0, 0], ["Br", "6c", 0, 0, 0.2227]], "relaxed_in": "r²SCAN+rVV10", "before_relaxation": {"source": "a calculated one from the Alexandria database", "space_group": "R-3m", "cell": {"a": 3.881, "c": 30.003}, "sites": [["Sc", "6c", 0, 0, 0.3816], ["Se", "3a", 0, 0, 0], ["Br", "6c", 0, 0, 0.2288]]}}, "notes_on_the_results": {"notes": ["Through its 3 Se and 3 Br, Sc shares edges with 9 Sc, and corners with 3 Sc (Sc–Se–Sc 180°).", "The strongest bonds, judged by their lengths, form layers, and the shortest contact between those is Br–Br at 3.86 Å.", "The ScSe in the mixture lies 33 meV per atom below a measured form, which is in space group Fm-3m (COD 1537916).", "No lower state came from starting with parallel or opposed spins."]}, "run_times": {"relaxation_and_ground_state": ["The learned potential PET-MAD, first guess at the structure, which DFT may not use (5 atoms): 14 s on 4 vCPUs (Intel Xeon).", "r²SCAN+rVV10 single point, 11 runs: from 4 s (5 atoms, 100 k-points, spin-polarised) to 22 s (10 atoms, 196 k-points, spin-polarised, light settings) on 4 vCPUs, summing to 2.0 min.", "r²SCAN+rVV10 relaxation, 2 runs (5 atoms): 13 s (432 k-points, 6 steps) and 14 s (784 k-points, 5 steps) on 4 vCPUs (Intel Xeon 6975P-C).", "r²SCAN+rVV10 single point with band energies (5 atoms, 432 k-points, bands at 208 k-points): 27 s on 4 vCPUs (AMD EPYC 7R43).", "Together these used 12 vCPU-minutes."]}}